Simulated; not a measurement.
{"formula": "Ag2CoScF7", "space_group": "Imma", "property": "electric field gradients and quadrupole couplings", "method": {"name": "r²SCAN+U (U = 2.3 eV on Co)", "program": "dft", "known_error": "In our tests on 74 crystals, none a known magnet or with a U, 83 quadrupole couplings lay typically 10% from the measured ones, but small ones can be far off, and in four salts with nearly degenerate d orbitals Fe's Mössbauer splittings were mostly 1.6 to 3 times too large."}, "notes": ["The gradients are for atoms at rest. Vzz is the tensor's principal value of largest size. A coupling is the size of eQVzz/h, for the isotope's tabulated quadrupole moment Q (Stone, IAEA, INDC(NDS)-0833, 2021). A site's number counts its element's sites in the structure's order.", "The gradients are those of the magnetic state, whose order, uneven filling of the orbitals or slight distortion can give a site a gradient or an asymmetry that the structure's symmetry forbids. Where it makes a site's atoms differ, the largest is given. An NQR line leaves out the hyperfine field of that order, which would split it.", "The remaining notes are on the crystal's structure and ground state.", "In our tests on five chlorides and bromides, the gap in r²SCAN with a U was up to 1.5 eV too narrow. We have tested no fluoride, whose gap may be several eV too narrow.", "r²SCAN+U can choose the wrong magnetic order, or give one to a crystal that really has none."], "caution": "Some of these results are doubtful; see the notes after them.", "structure": {"cell": {"a": 7.486, "b": 10.544, "c": 7.804}, "sites": [["Ag", "4a", 0, 0, 0], ["Ag", "4c", 0.25, 0.25, 0.25], ["Co", "4d", 0.25, 0.25, 0.75], ["Sc", "4b", 0, 0, 0.5], ["F", "4e", 0, 0.25, 0.8369], ["F", "8h", 0, 0.0941, 0.271], ["F", "16j", 0.1982, 0.1186, 0.5646]], "relaxed_in": "r²SCAN+U (U = 2.3 eV on Co)", "starting_structure": "a calculated one from the Materials Cloud three-dimensional crystals database, as copied in the data set Massive Atomic Diversity"}, "values": {"sites": {"Ag1": {"Vzz_1e21_V_per_m2": -5.67, "asymmetry": 0.73}, "Ag2": {"Vzz_1e21_V_per_m2": 5.2, "asymmetry": 0.31}, "Co": {"Vzz_1e21_V_per_m2": -9.96, "asymmetry": 0.01, "isotope": "59Co", "quadrupole_coupling_size_MHz": 101, "highest_NQR_line_MHz": 21.7}, "Sc": {"Vzz_1e21_V_per_m2": 2.9, "asymmetry": 0.43, "Vzz_axis": "at 67° to its shortest bond (to F)", "isotope": "45Sc", "quadrupole_coupling_size_MHz": 15.4, "highest_NQR_line_MHz": 3.25}, "F1": {"Vzz_1e21_V_per_m2": 6.6, "asymmetry": 0.29}, "F2": {"Vzz_1e21_V_per_m2": 1.71, "asymmetry": 0.88}, "F3": {"Vzz_1e21_V_per_m2": 3.98, "asymmetry": 0.68}}}, "ground_state": {"method": "r²SCAN+U", "program": "dft", "energy_above_hull_meV_per_atom": 19, "magnetic_order": "antiferromagnetic"}, "notes_on_the_results": {"notes": ["Where the asymmetry is near 1, Vzz's sign and axis say little.", "The remaining notes are on the crystal's structure and ground state.", "The electrons with a U may settle in several states, and this is the lowest that a search found in this cell."]}, "run_times": {"this_property": ["r²SCAN+U single point with electric field gradients (22 atoms, 5×5×5 k-mesh, spin-polarised): 32 s on 16 vCPUs (AMD EPYC)."]}}